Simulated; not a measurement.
{"case": "Cl as an interstitial at the interface of C54-TiSi₂(311) on Si(111)", "method": "The results below are calculated by density functional theory, and not measured. Each follows the name of its functional. The learned potential PET-MAD relaxed 357 starting structures. From its lowest, the roomiest holes, forms found in other regions and displacements of the best, r²SCAN in our DFT code (PAW, 500 eV, Gaussian smearing of 0.1 eV) relaxed 42 to 0.02 eV/Å on a shifted 3×2 k-mesh, and gave the listed sites' values on 6×4. The slab has a dipole correction. Its two ends are held, at the distance that PET-MAD's relaxation or else the clean cell gave, unless r²SCAN's stress across it was over 0.3 GPa and so reset that. HSE06, also in our DFT code, ran on the whole cell at r²SCAN's structures. Its value is its difference from r²SCAN on 4×3, added to r²SCAN's. Taking that on 3×2 instead moves the energies and shifts that are given by up to 0.02 eV. For 4 of HSE06's sites our DFT code warned that a state with a gap or unpaired electrons might lie lower, which wasn't pursued. Band edges are the bulk crystal's in the same functional, placed in the cell by the potential at its atoms. For the lower density, only each region's lowest site, and any undistorted rival of a distorted one, were relaxed again by r²SCAN in a wider cell, with spin where they had it and values on 2×3. The meshes leave a change of under about 0.03 eV between the densities unresolved. A site has spin only where a moment is given. Nothing has spin–orbit coupling.", "check_against_measurements": "This method failed its check against measurements: r²SCAN missed 14 segregation and partition energies at silicides and germanides by 0.46 eV (root mean square), against 0.28 eV for guessing zero, though nearly all of those rest on one study each and about half weren't at equilibrium. Its shifts at the lowest site missed 22 measured changes in the effective barrier, mostly at unknown densities of dopant, by 0.26 eV, against 0.29 eV for guessing no change, and had the right sign for only 11 of the 15 that were 0.1 eV or more. No measurement tested the segregation energy from the semiconductor's interior, which site is lowest, the barriers themselves, or any value in HSE06 or at the lower density.", "numerical_checks": "In 24 cases at contacts, r²SCAN single points in VASP came within 0.08 eV of our DFT code's for one segregation energy each and any shift, and a finer k-mesh moved those by up to 0.04 eV. A longer search found no lower site for that energy but for a form of Se in Si that only a dense sheet can take. A slab thinner by a fifth moved four dopants' energies at one contact by up to 0.07 eV from the semiconductor's interior and 0.13 eV from the metal's.", "limits": "This is one ordered interface at 0 K, with one dopant atom in each cell. It has no steps, dislocations, vacancies, clusters or second phases, which can dominate a real sample, and nothing tests whether so much of the dopant would dissolve.", "interface": "Calculated figures here are r²SCAN's, unless another method is named. C54-TiSi₂ (space group Fddd, with a = 8.23, b = 4.78 and c = 8.52 Å before straining) is laid with its (311) face on Si(111), and its [−1 2 1] direction along the semiconductor's [1 0 −1]. The semiconductor has r²SCAN's own lattice, and the contact is strained to fit it, by +1.2% along that direction and +4.1% across it, with a shear strain of 0.7%. That leaves it under a mean tension of 6.1 GPa, which a relaxed film lacks. That stress lowers a dopant's energy inside the contact by about 0.19 eV for each 5 Å³ that it adds, and does the opposite for one that shrinks the crystal. This orientation was picked because it fits a small cell, and needn't be the one in which a real film grows. The Si ends in a plane of 6 Si. The next plane has 8 Si and 4 Ti, and the one over it 8 Si and 4 Ti. The bonds from the semiconductor to the contact, up to 1.2 times the sum of the covalent radii, are 10 Si–Ti of 2.58 to 3.19 Å and 5 Si–Si of 2.35 to 2.54 Å. The slab has 29 Å of the semiconductor under 14 Å of the contact. The contact's far face is held on the strained crystal's sites, and is bare. Hydrogen closes every bond of the semiconductor's far face. The learned potential PET-MAD searched over where each crystal ends and how the two lie, with single atoms of Ti and Si added or removed, and r²SCAN relaxed 10 of its lowest structures. The lowest of those was taken. Short anneals with that potential then found no lower arrangement of the same atoms. The search may have missed a lower structure, and kept only abrupt ones, so any mixing or further reaction of the two crystals is left out. The structure wasn't compared with a measured one.", "definitions": "The segregation energy is that of the cell with Cl on the lowest site found at the interface, less that with it on the lowest found in one side's interior, both as an interstitial. It is negative where the dopant prefers the interface, which reaches from about 3.1 Å under the boundary to 4.5 Å over it. The boundary is the height at which Si, below, meets C54-TiSi₂. The energies in sites count from that lowest site at the interface. Every cell is neutral and has one dopant, so in an interior too the dopants form a sheet. Its carriers can pass to the other side, 1 to 2 nm away, so that reference isn't a bulk crystal's at a set Fermi level. The shift is the doped cell's barrier for electrons less the clean cell's, from the electrostatic potential at the deep atoms of each side, so that it includes any band bending in the first 1 to 2 nm. The barrier for holes changes by as much the other way. A barrier lies between the Fermi level and a band edge of bulk Si, and is negative where the Fermi level is in that band. Cl was also tried in place of Si or Ti, with DFT only where the potential put that near the lowest. Sites that replace different atoms are compared at the chemical potentials that the crystals Si and TiSi₂ set.", "warnings": ["In r²SCAN the fit leaves C54-TiSi₂ under a mean tension of 6.1 GPa, which can move a misfitting dopant's energy there by tenths of an eV from a relaxed film's.", "Some of these results are doubtful; see the notes after them."], "dopant_density_in_1e14_per_cm2": 1.3, "segregation_energy_eV": {"from the interior of Si": {"r2SCAN": -1.76, "HSE06": -1.82}, "from the interior of C54-TiSi₂": {"r2SCAN": -3.16, "HSE06": -3.55}}, "electron_barrier_shift_eV": {"r2SCAN": 0.0, "HSE06": -0.01}, "lowest_site_at_the_interface": {"relaxed_in": "r2SCAN", "place": "the interface", "sort": "as an interstitial", "height_over_the_boundary_A": -1.6, "neighbours": "1 Si at 2.17 Å and 1 Ti at 2.53 Å", "largest_move_of_another_atom_A": 1.2}, "partition_energy_eV": {"inside C54-TiSi₂ less inside Si": {"r2SCAN": 1.41, "HSE06": 1.73}}, "barriers_eV": {"r2SCAN": {"clean": {"for electrons": 0.29, "for holes": 0.49}, "doped": {"for electrons": 0.29, "for holes": 0.49}}, "HSE06": {"clean": {"for electrons": 0.42, "for holes": 0.73}, "doped": {"for electrons": 0.41, "for holes": 0.74}}}, "at_a_lower_density_in_r2SCAN": {"dopant_density_in_1e14_per_cm2": 0.43, "segregation_energy_eV": {"from the interior of Si": -1.78, "from the interior of C54-TiSi₂": -3.06}, "electron_barrier_shift_eV": 0.02, "neighbours_at_the_interface": "1 Si at 2.18 Å and 1 Ti at 2.50 Å"}, "over_all_sorts_of_site_in_r2SCAN": {"lowest_sort": {"at the interface": "in place of Si", "inside Si": "as an interstitial", "inside C54-TiSi₂": "in place of Si"}, "segregation_energy_eV": {"from the interior of Si": -2.86, "from the interior of C54-TiSi₂": -1.47}, "electron_barrier_shift_eV": -0.19}, "sites": [{"relaxed_in": "r2SCAN", "place": "the interior of Si", "sort": "as an interstitial", "height_over_the_boundary_A": -15.7, "neighbours": "2 Si at 2.17 to 2.18 Å", "largest_move_of_another_atom_A": 0.8, "counts_as_the_interface": false, "energy_eV": {"r2SCAN": 1.76, "HSE06": 1.82}, "raises_the_upper_ends_levels_against_the_lowers_by_eV": {"r2SCAN": 0.36}}, {"relaxed_in": "r2SCAN", "place": "the interface", "sort": "as an interstitial", "height_over_the_boundary_A": -2.9, "neighbours": "1 Si at 2.08 Å", "largest_move_of_another_atom_A": 1.3, "counts_as_the_interface": true, "energy_eV": {"r2SCAN": 0.08, "HSE06": 0.14}, "electron_barrier_shift_eV": {"r2SCAN": -0.1, "HSE06": -0.11}}, {"relaxed_in": "r2SCAN", "place": "the interface", "sort": "as an interstitial", "height_over_the_boundary_A": -2.9, "neighbours": "2 Si at 2.15 to 2.30 Å", "largest_move_of_another_atom_A": 0.9, "counts_as_the_interface": true, "energy_eV": {"r2SCAN": 0.28}, "electron_barrier_shift_eV": {"r2SCAN": -0.23}}, {"relaxed_in": "r2SCAN", "place": "the second atomic layer of Si", "sort": "in place of Si", "height_over_the_boundary_A": -2.4, "neighbours": "1 Si at 2.11 Å", "replaces_atom": 117, "moved_off_that_site_A": 0.7, "counts_as_the_interface": true, "energy_eV": {"r2SCAN": -1.1, "HSE06": -1.02}, "electron_barrier_shift_eV": {"r2SCAN": -0.19, "HSE06": -0.24}}, {"relaxed_in": "r2SCAN", "place": "the interface", "sort": "as an interstitial", "height_over_the_boundary_A": -1.9, "neighbours": "1 Si at 2.14 Å", "largest_move_of_another_atom_A": 1.1, "counts_as_the_interface": true, "energy_eV": {"r2SCAN": 0.26}, "electron_barrier_shift_eV": {"r2SCAN": 0.04}}, {"relaxed_in": "r2SCAN", "place": "the interface", "sort": "as an interstitial", "height_over_the_boundary_A": -1.6, "neighbours": "1 Si at 2.17 Å and 1 Ti at 2.53 Å", "largest_move_of_another_atom_A": 1.2, "counts_as_the_interface": true, "energy_eV": {"r2SCAN": 0.0, "HSE06": 0.0}, "electron_barrier_shift_eV": {"r2SCAN": 0.0, "HSE06": -0.01}}, {"relaxed_in": "r2SCAN", "place": "the interior of C54-TiSi₂", "sort": "as an interstitial", "height_over_the_boundary_A": 7.4, "neighbours": "3 Ti at 2.41 to 2.60 Å and 1 Si at 2.42 Å", "largest_move_of_another_atom_A": 1.7, "counts_as_the_interface": false, "energy_eV": {"r2SCAN": 3.16, "HSE06": 3.55}}, {"relaxed_in": "r2SCAN", "place": "the interior of C54-TiSi₂", "sort": "in place of Si", "height_over_the_boundary_A": 8.1, "neighbours": "5 Ti at 2.52 to 2.77 Å", "replaces_atom": 166, "counts_as_the_interface": false, "energy_eV": {"r2SCAN": 0.49}}, {"relaxed_in": "r2SCAN", "place": "the interior of C54-TiSi₂", "sort": "as an interstitial", "height_over_the_boundary_A": 8.3, "neighbours": "2 Si at 2.38 to 2.60 Å and 3 Ti at 2.41 to 2.65 Å", "largest_move_of_another_atom_A": 1.6, "counts_as_the_interface": false, "energy_eV": {"r2SCAN": 3.18}}, {"relaxed_in": "r2SCAN", "place": "the interior of C54-TiSi₂", "sort": "in place of Si", "height_over_the_boundary_A": 9.9, "neighbours": "5 Ti at 2.53 to 2.76 Å", "replaces_atom": 174, "counts_as_the_interface": false, "energy_eV": {"r2SCAN": 0.36}}], "change_in_an_electrons_potential_energy": {"about": "In r²SCAN, with the dopant on that lowest site: the median over the other atoms in slices of 4 Å, against the deep atoms of Si.", "height_over_the_boundary_A": [-30, -27, -23, -18, -14, -10, -6, -1, 2, 6, 9, 14], "eV": [0.0, 0.0, 0.0, 0.0, 0.0, 0.0, -0.03, 0.03, -0.01, 0.0, 0.0, 0.0]}, "structures": {"about": "Cartesian positions in Å, both relaxed in r²SCAN. The doped one has the lowest site at the interface, and began from PET-MAD's relaxed structure. Atoms count from 1.", "cell": [[-7.6993, 0.0, 0.0], [1.9248, -10.0016, 0.0], [0.0, 0.0, 59.6042]], "boundary_z": 38.16, "held_atoms": [1, 2, 8, 9, 15, 16, 22, 23, 29, 30, 36, 37, 43, 44, 45, 46, 47, 48, 181, 182, 183, 184, 185, 186, 205, 206, 207, 208, 209, 210], "clean": ["Si -0.005 -6.665 7.995", "Si -5.780 -5.554 8.754", "Si -5.777 -5.553 11.109", "Si -3.852 -4.442 11.896", "Si -3.850 -4.442 14.253", "Si -1.925 -3.331 15.039", "Si -1.923 -3.331 17.396", "Si -1.930 -3.331 7.995", "Si -0.005 -2.219 8.755", "Si -0.002 -2.219 11.110", "Si -5.777 -1.108 11.897", "Si -5.774 -1.108 14.254", "Si -1.925 -9.999 15.041", "Si -1.922 -9.998 17.399", "Si -3.855 -6.665 7.995", "Si -1.930 -5.553 8.755", "Si -1.927 -5.553 11.110", "Si -0.002 -4.443 11.897", "Si 0.000 -4.442 14.254", "Si -5.774 -3.331 15.040", "Si -5.772 -3.331 17.397", "Si -5.780 -3.331 7.995", "Si -3.855 -2.220 8.755", "Si -3.852 -2.219 11.110", "Si -1.927 -1.108 11.897", "Si -1.925 -1.108 14.254", "Si 1.925 -9.999 15.040", "Si 1.927 -9.998 17.398", "Si 1.920 -9.999 7.996", "Si -3.855 -8.887 8.755", "Si -3.852 -8.887 11.110", "Si -1.927 -7.776 11.897", "Si -1.925 -7.776 14.254", "Si 0.000 -6.665 15.041", "Si 0.003 -6.665 17.399", "Si -1.930 -9.999 7.996", "Si -0.005 -8.887 8.755", "Si -0.002 -8.887 11.110", "Si -5.777 -7.776 11.897", "Si -5.775 -7.776 14.254", "Si -3.849 -6.665 15.040", "Si -3.847 -6.664 17.398", "H -0.006 -6.665 6.500", "H -1.930 -3.330 6.500", "H -3.855 -6.665 6.500", "H -5.780 -3.330 6.500", "H 1.920 -9.999 6.501", "H -1.930 -9.998 6.501", "Si 0.002 -2.221 18.182", "Si 0.005 -2.221 20.539", "Si -5.770 -1.110 21.323", "Si -5.767 -1.110 23.679", "Si -1.918 -10.000 24.461", "Si -3.841 0.002 26.814", "Si 0.009 -8.898 27.601", "Si 0.013 -8.905 29.954", "Si -5.770 -7.782 30.723", "Si 0.003 -8.887 18.186", "Si 0.005 -8.887 20.544", "Si -5.769 -7.776 21.330", "Si -5.766 -7.776 23.689", "Si -3.843 -6.662 24.479", "Si -3.843 -6.660 26.840", "Si -1.912 -5.556 27.627", "Si -1.909 -5.555 29.989", "Si 0.002 -4.428 30.797", "Si -3.847 -2.221 18.183", "Si -3.844 -2.221 20.540", "Si -1.919 -1.110 21.326", "Si -1.917 -1.111 23.683", "Si 0.009 0.000 24.467", "Si -7.688 -0.001 26.822", "Si -3.839 -8.890 27.604", "Si -3.837 -8.890 29.958", "Si -1.905 -7.797 30.741", "Si -3.847 -8.887 18.184", "Si -3.845 -8.887 20.542", "Si -1.921 -7.775 21.329", "Si -1.920 -7.774 23.686", "Si 0.007 -6.666 24.473", "Si 0.008 -6.667 26.831", "Si -5.773 -5.549 27.622", "Si -5.778 -5.544 29.981", "Si -3.842 -4.434 30.739", "Si -5.771 -5.554 18.186", "Si -5.769 -5.553 20.544", "Si -3.844 -4.442 21.332", "Si -3.841 -4.440 23.691", "Si -1.914 -3.332 24.478", "Si -1.910 -3.331 26.839", "Si 0.013 -2.216 27.630", "Si 0.019 -2.213 29.995", "Si -5.746 -1.100 30.770", "Si -1.922 -5.553 18.185", "Si -1.920 -5.552 20.543", "Si 0.005 -4.442 21.329", "Si 0.008 -4.442 23.688", "Si -5.767 -3.329 24.475", "Si -5.765 -3.327 26.835", "Si -3.836 -2.214 27.612", "Si -3.829 -2.212 29.968", "Si -1.910 -1.112 30.788", "Si -5.774 -7.790 33.065", "Si -3.840 -6.678 33.782", "Si -3.822 -6.613 36.098", "Si -1.895 -5.645 37.032", "Si -0.009 -4.413 33.170", "Si -5.750 -3.319 33.932", "Si -5.720 -3.273 36.301", "Si -3.899 -2.225 37.466", "Si -1.898 -7.793 33.095", "Si 0.013 -6.664 33.854", "Si 0.045 -6.677 36.198", "Si -5.753 -5.545 36.970", "Si -3.858 -4.438 33.085", "Si -1.975 -3.354 33.979", "Si -1.959 -3.311 36.371", "Si 0.027 -2.187 37.013", "Si -5.744 -1.105 33.135", "Si -3.814 -0.003 33.952", "Si -3.743 -0.004 36.336", "Si 0.174 -8.879 37.071", "Si -1.901 -1.131 33.165", "Si -5.744 -9.991 33.901", "Si -5.620 -9.974 36.257", "Si -3.748 -8.755 37.034", "Ti -0.585 -0.309 39.518", "Ti -2.727 -4.400 39.128", "Si -2.671 -1.862 39.653", "Si -5.151 -3.692 39.618", "Si -0.505 -2.902 39.192", "Si -5.870 -1.144 39.292", "Ti -2.636 -8.344 41.699", "Ti -6.647 -2.582 41.297", "Si -4.844 -9.995 41.819", "Si -1.324 -1.669 41.788", "Si -4.409 -0.908 41.263", "Si -0.223 -9.242 41.332", "Ti 1.183 -6.410 44.045", "Ti -2.875 -0.623 43.548", "Si -1.046 -8.055 44.082", "Si -3.338 -9.756 44.017", "Si 1.277 -8.969 43.523", "Si -4.125 -7.315 43.566", "Ti 0.369 -5.284 39.558", "Ti -1.804 -9.588 38.938", "Si -1.866 -6.865 39.484", "Si -4.200 -8.688 39.406", "Si 0.282 -7.881 39.244", "Si -4.886 -6.035 39.141", "Ti -3.541 -3.333 41.757", "Ti -5.676 -7.571 41.178", "Si -5.774 -5.000 41.865", "Si -0.390 -6.683 41.729", "Si -3.433 -5.894 41.279", "Si -1.154 -4.240 41.383", "Ti 0.225 -1.395 44.049", "Ti -1.895 -5.629 43.549", "Si -2.006 -3.050 44.100", "Si -4.299 -4.763 44.017", "Si 0.313 -3.971 43.532", "Si -5.082 -2.299 43.587", "Ti -2.744 -4.474 46.310", "Ti -4.871 -8.693 45.804", "Si -4.969 -6.126 46.361", "Si 0.439 -7.808 46.278", "Si -2.665 -7.044 45.759", "Si -0.352 -5.357 45.844", "Ti -6.671 -2.546 48.572", "Ti -1.094 -6.762 48.063", "Si -1.200 -4.192 48.609", "Si -3.480 -5.863 48.547", "Si -6.568 -5.115 48.041", "Si -4.277 -3.416 48.095", "Ti -2.899 -0.589 50.856", "Ti -5.016 -4.821 50.359", "Si -5.063 -2.253 50.893", "Si 0.284 -3.974 50.809", "Si -2.791 -3.169 50.309", "Si -0.483 -1.494 50.405", "Ti -4.902 -8.685 53.062", "Ti -1.255 -2.908 52.556", "Si -1.350 -0.335 53.104", "Si -3.643 -2.025 53.033", "Si -6.732 -1.256 52.513", "Si -2.514 -9.568 52.584", "Ti -1.781 -9.472 46.307", "Ti -5.828 -3.692 45.814", "Si -5.926 -1.121 46.362", "Si -0.515 -2.813 46.288", "Si -3.613 -2.041 45.768", "Si -1.316 -0.356 45.839", "Ti -5.710 -7.545 48.574", "Ti -2.056 -1.761 48.064", "Si -0.240 -9.191 48.608", "Si -4.445 -0.860 48.547", "Si -7.531 -0.113 48.039", "Si -3.319 -8.417 48.092", "Ti -1.937 -5.592 50.855", "Ti -4.053 -9.821 50.362", "Si -4.098 -7.254 50.894", "Si 1.243 -8.979 50.807", "Si -1.828 -8.170 50.308", "Si 0.481 -6.492 50.409", "Ti -5.864 -3.684 53.062", "Ti -0.293 -7.909 52.556", "Si -0.388 -5.336 53.104", "Si -2.681 -7.026 53.033", "Si -5.769 -6.257 52.513", "Si -3.476 -4.567 52.584"], "doped": ["Si -0.005 -6.665 7.887", "Si -5.780 -5.554 8.646", "Si -5.764 -5.543 11.001", "Si -3.838 -4.431 11.789", "Si -3.825 -4.422 14.146", "Si -1.898 -3.310 14.933", "Si -1.885 -3.301 17.290", "Si -1.930 -3.331 7.887", "Si -0.005 -2.219 8.647", "Si 0.011 -2.209 11.002", "Si -5.762 -1.097 11.790", "Si -5.749 -1.088 14.148", "Si -1.898 -9.978 14.934", "Si -1.885 -9.969 17.293", "Si -3.855 -6.665 7.887", "Si -1.930 -5.553 8.647", "Si -1.914 -5.543 11.002", "Si 0.012 -4.431 11.790", "Si 0.025 -4.422 14.147", "Si -5.748 -3.310 14.934", "Si -5.735 -3.301 17.292", "Si -5.780 -3.331 7.887", "Si -3.855 -2.220 8.647", "Si -3.839 -2.209 11.002", "Si -1.913 -1.097 11.789", "Si -1.900 -1.088 14.147", "Si 1.951 -9.977 14.933", "Si 1.964 -9.968 17.291", "Si 1.920 -9.999 7.888", "Si -3.855 -8.887 8.647", "Si -3.839 -8.876 11.002", "Si -1.912 -7.764 11.790", "Si -1.900 -7.756 14.147", "Si 0.027 -6.644 14.934", "Si 0.040 -6.635 17.293", "Si -1.930 -9.999 7.888", "Si -0.005 -8.887 8.647", "Si 0.011 -8.876 11.002", "Si -5.762 -7.764 11.789", "Si -5.749 -7.756 14.146", "Si -3.823 -6.644 14.933", "Si -3.810 -6.635 17.291", "H -0.006 -6.665 6.392", "H -1.930 -3.330 6.392", "H -3.855 -6.665 6.392", "H -5.780 -3.330 6.392", "H 1.920 -9.999 6.393", "H -1.930 -9.998 6.393", "Si 0.041 -2.188 18.076", "Si 0.053 -2.178 20.433", "Si -5.719 -1.068 21.220", "Si -5.707 -1.060 23.577", "Si -1.858 -9.949 24.366", "Si -3.772 0.062 26.723", "Si 0.080 -8.810 27.477", "Si 0.088 -8.785 29.820", "Si -5.692 -7.705 30.659", "Si 0.042 -8.857 18.081", "Si 0.055 -8.849 20.440", "Si -5.717 -7.736 21.227", "Si -5.704 -7.728 23.587", "Si -3.777 -6.616 24.375", "Si -3.763 -6.609 26.736", "Si -1.837 -5.501 27.537", "Si -1.823 -5.501 29.908", "Si 0.112 -4.389 30.692", "Si -3.808 -2.189 18.079", "Si -3.795 -2.181 20.437", "Si -1.869 -1.070 21.226", "Si -1.857 -1.062 23.586", "Si 0.071 0.049 24.370", "Si -7.618 0.057 26.729", "Si -3.770 -8.832 27.520", "Si -3.766 -8.829 29.881", "Si -1.839 -7.737 30.681", "Si -3.809 -8.856 18.078", "Si -3.796 -8.847 20.436", "Si -1.869 -7.736 21.223", "Si -1.856 -7.727 23.580", "Si 0.070 -6.607 24.357", "Si 0.083 -6.591 26.711", "Si -5.688 -5.493 27.511", "Si -5.672 -5.485 29.870", "Si -3.749 -4.375 30.668", "Si -5.732 -5.523 18.079", "Si -5.719 -5.515 20.438", "Si -3.792 -4.403 21.225", "Si -3.778 -4.395 23.584", "Si -1.852 -3.285 24.375", "Si -1.837 -3.280 26.737", "Si 0.093 -2.168 27.520", "Si 0.113 -2.164 29.882", "Si -5.659 -1.050 30.670", "Si -1.884 -5.523 18.077", "Si -1.870 -5.514 20.434", "Si 0.056 -4.399 21.217", "Si 0.069 -4.388 23.572", "Si -5.703 -3.282 24.362", "Si -5.688 -3.274 26.718", "Si -3.763 -2.163 27.506", "Si -3.744 -2.155 29.861", "Si -1.815 -0.994 30.565", "Si -5.688 -7.685 33.021", "Si -3.745 -6.602 33.797", "Si -4.015 -6.786 36.111", "Si -2.035 -6.899 37.375", "Si 0.146 -4.383 33.064", "Si -5.626 -3.256 33.857", "Si -5.726 -3.349 36.225", "Si -4.369 -2.149 37.795", "Si -1.841 -7.754 33.054", "Si 0.052 -6.624 33.845", "Si 0.021 -6.840 36.207", "Si -5.859 -5.592 36.993", "Si -3.720 -4.359 33.029", "Si -1.776 -3.152 33.611", "Si -1.852 -2.372 35.789", "Si 0.117 -2.187 36.966", "Si -5.640 -1.047 33.034", "Si -3.720 0.029 33.891", "Si -3.296 -0.491 36.221", "Si 0.350 -9.023 37.037", "Si -1.798 -0.942 32.891", "Si -5.635 -9.918 33.789", "Si -5.457 -10.046 36.152", "Si -3.680 -8.887 37.042", "Ti -0.598 -0.361 39.493", "Ti -2.766 -4.499 39.071", "Si -2.672 -1.939 39.598", "Si -5.156 -3.762 39.651", "Si -0.539 -2.994 39.094", "Si -5.915 -1.153 39.266", "Ti -2.641 -8.360 41.713", "Ti -6.684 -2.606 41.268", "Si -4.848 -10.025 41.836", "Si -1.357 -1.695 41.772", "Si -4.436 -0.921 41.218", "Si -0.218 -9.272 41.320", "Ti 1.177 -6.430 44.054", "Ti -2.889 -0.640 43.537", "Si -1.066 -8.078 44.092", "Si -3.350 -9.768 44.023", "Si 1.257 -8.993 43.516", "Si -4.141 -7.338 43.568", "Ti 0.369 -5.363 39.546", "Ti -1.825 -9.583 38.795", "Si -1.792 -6.924 39.690", "Si -4.251 -8.698 39.370", "Si 0.382 -7.945 39.197", "Si -4.883 -6.107 39.125", "Ti -3.562 -3.341 41.762", "Ti -5.678 -7.602 41.205", "Si -5.803 -5.027 41.884", "Si -0.354 -6.718 41.779", "Si -3.482 -5.908 41.277", "Si -1.181 -4.268 41.358", "Ti 0.204 -1.417 44.047", "Ti -1.914 -5.656 43.535", "Si -2.025 -3.071 44.097", "Si -4.308 -4.778 44.017", "Si 0.289 -3.990 43.527", "Si -5.105 -2.308 43.569", "Ti -2.754 -4.487 46.310", "Ti -4.884 -8.707 45.807", "Si -4.975 -6.139 46.364", "Si 0.426 -7.826 46.279", "Si -2.669 -7.055 45.763", "Si -0.363 -5.373 45.844", "Ti -6.679 -2.554 48.572", "Ti -1.102 -6.772 48.066", "Si -1.207 -4.199 48.610", "Si -3.489 -5.871 48.545", "Si -6.579 -5.125 48.034", "Si -4.288 -3.425 48.093", "Ti -2.903 -0.595 50.855", "Ti -5.021 -4.827 50.360", "Si -5.066 -2.258 50.894", "Si 0.277 -3.981 50.808", "Si -2.796 -3.176 50.311", "Si -0.487 -1.498 50.407", "Ti -4.902 -8.685 53.062", "Ti -1.255 -2.908 52.556", "Si -1.350 -0.335 53.104", "Si -3.643 -2.025 53.033", "Si -6.732 -1.256 52.513", "Si -2.514 -9.568 52.584", "Ti -1.794 -9.489 46.307", "Ti -5.844 -3.708 45.807", "Si -5.940 -1.134 46.360", "Si -0.531 -2.822 46.283", "Si -3.629 -2.058 45.765", "Si -1.328 -0.375 45.840", "Ti -5.717 -7.555 48.572", "Ti -2.065 -1.771 48.066", "Si -0.247 -9.202 48.609", "Si -4.455 -0.873 48.546", "Si -7.542 -0.124 48.037", "Si -3.324 -8.427 48.094", "Ti -1.941 -5.598 50.852", "Ti -4.058 -9.826 50.360", "Si -4.103 -7.258 50.894", "Si 1.238 -8.983 50.806", "Si -1.835 -8.177 50.308", "Si 0.478 -6.497 50.407", "Ti -5.864 -3.684 53.062", "Ti -0.293 -7.909 52.556", "Si -0.388 -5.336 53.104", "Si -2.681 -7.026 53.033", "Si -5.769 -6.257 52.513", "Si -3.476 -4.567 52.584", "Cl -2.620 -4.247 36.560"]}, "notes_on_the_results": {"warnings": ["At the interface r²SCAN puts Cl 1.10 eV lower in place of Si, so the main values aren't those of its lowest site.", "Inside C54-TiSi₂, r²SCAN puts Cl 2.80 eV lower in place of Si, so the main value from there isn't counted from its lowest site."]}, "run_times": ["r²SCAN relaxation in our DFT code, 62 runs (210 to 211 atoms): 188 to 1,408 s each on 16 vCPUs (AMD EPYC, Intel Xeon).", "search of the dopant's sites with the learned potential PET-MAD (210 atoms): 1,136 s on 16 vCPUs (AMD EPYC).", "r²SCAN single point in our DFT code, 27 runs (2 to 211 atoms): 3 to 661 s each on 16 vCPUs (AMD EPYC, Intel Xeon).", "run in our DFT code that needed a larger machine, 3 runs (211 atoms): 560 to 569 s each on 16 vCPUs (AMD EPYC).", "r²SCAN relaxation in our DFT code, 3 runs (211 atoms): 246 to 296 s each on 32 vCPUs (AMD EPYC).", "HSE06 single point in our DFT code, 6 runs (210 to 211 atoms): 307 to 726 s each on 60 vCPUs (AMD EPYC, Intel Xeon).", "HSE06 single point in our DFT code, 6 runs (210 to 211 atoms): 208 to 411 s each on 32 vCPUs (AMD EPYC).", "HSE06 single point in our DFT code (2 atoms): 7 s on 16 vCPUs (AMD EPYC).", "r²SCAN relaxation in our DFT code, 4 runs (630 to 631 atoms): 1,140 to 1,896 s each on 60 vCPUs (AMD EPYC, Intel Xeon).", "r²SCAN single point in our DFT code, 4 runs (630 to 631 atoms): 330 to 958 s each on 60 vCPUs (AMD EPYC, Intel Xeon).", "run in our DFT code that needed a larger machine, 2 runs (631 atoms): 733 to 1,190 s each on 60 vCPUs (AMD EPYC, Intel Xeon).", "r²SCAN band edges of a bulk crystal in our DFT code, 2 runs (2 atoms): 5 s each on 16 vCPUs (AMD EPYC).", "HSE06 band edges of a bulk crystal in our DFT code (2 atoms): 7 s on 16 vCPUs (AMD EPYC)."]}